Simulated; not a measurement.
{"film": "amorphous InGaZnO₄ of low density (4.75 g/cm³)", "defect": "an oxygen vacancy", "method": "Plane-wave PAW DFT in VASP 6.6.1, with the potentials In_d, Ga_d_GW, Zn, O and H, at 450 eV, in a periodic amorphous cell of about 72 metal atoms, made self-consistent at the one k-point (¼, ¼, ¼). Each run begins with a rough one in PBEsol, which in a charged cell gives a BRMIX warning, as it starts from neutral atoms. Every run is a single point at a structure that r²SCAN relaxed in our DFT code, in a cell that a learned potential had quenched. A defect's structure is a minimum from a search about one site. It needn't be the lowest there, nor its charge the stable one. The cell has one defect for about 100 O, and a uniform background cancels any charge. Its O are matched to the perfect film's by the least movement, which also names any vacant site, and a distance from the defect is from the nearest of that site and its H. r²SCAN and LAK are meta-GGAs, and HSE06 is a screened hybrid. A hyperfine coupling, as ESR or ENDOR sees it, is between the cell's one unpaired electron and a nucleus, with the atoms at rest, scalar relativity and no spin–orbit coupling. It has an isotropic (Fermi contact) part and a dipolar one, and its principal values include both. The core's polarisation is included for O, and left out for the metals. The nuclear g-factors are 5.586 for ¹H, −0.758 for ¹⁷O, 1.231 for ¹¹⁵In, 1.344 for ⁶⁹Ga and 0.350 for ⁶⁷Zn, from PySCF's table. An atom's spin is that within its own sphere, so the atoms' spins add up to less than one, and H's small sphere holds only about 37% of a neutral H atom's. The spread is the share of the atoms over which the spin lies, by the participation ratio of their spins' sizes. The pattern's standard deviation is that in field of all the ESR lines together, resolved splittings included, from the couplings of all the cell's In, Ga and H, taken as those isotopes, over all directions, at a g of 2 and in a much greater field. It isn't one line's width, and where one nucleus gives most of it, ESR may see separate lines. In, Ga and Zn count as bonded to O within 2.65, 2.35 and 2.5 Å, and to H within 2.45, 2.2 and 2.25, and H to O within 1.3.", "film's_making": "The film is modelled by 8 cubic, periodic and stoichiometric cells of 168 atoms, with no surface and no hydrogen of their own. A learned potential cooled each from a melt, at 10 K/ps from 1,900 to 700 K, in a swollen box that it then released, which left it less dense, with wider voids. r²SCAN relaxed the cells to zero pressure, though a cube keeps a shear stress of about 1 GPa, and aged them: it put a vacancy (neutral, and +2) or a proton at each O, or a hydride beside each metal atom, relaxed, undid that and relaxed again, and kept any form that was over 0.04 eV lower with no O–O or metal–metal bond. A wider search can still find lower ones. A sputtered or ALD film isn't made so, and its structure may differ.", "known_errors": "Such a form is almost never the stable one, and many sites have none. Of about 2,100, 99% lay over the mean of the two neighbouring charges in HSE06, and a neutral H atom by 1.7 to 3.2 eV. In eight small radicals in r²SCAN, each element's largest principal values were on average within 3% of those of PySCF with all electrons. In another, whose spin lies in a p orbital of O, r²SCAN's isotropic part there was 50% too large, and HSE06's 4%. At a Zn with spin in its d shell, the core's term that is left out can exceed the isotropic coupling. In six defects' cells in r²SCAN, four k-points moved the largest isotropic coupling by at most 3%, though in three the gap closed, so a larger cell, which wasn't tried, might not hold the electron so. LAK's and HSE06's values are at r²SCAN's structure, and would differ at their own. No second code has repeated a film.", "lab_check": "Against the largest principal values at ten nuclei, of interstitial Zn in ZnSe, H in CaF₂, muonium in MgO and the radicals ZnH, GaO and InO, HSE06's median miss was 5%, with eight within 30%, which passes our bars of 15% and three quarters. r²SCAN's was 5%, and LAK's 6%. But the only Ga and In among them, in GaO and InO, were 46 and 68% too small in HSE06, 30 and 44% in r²SCAN, and 10 and 12% in LAK. We found no measured coupling of a vacancy, or in a film.", "series": "Hyperfine couplings: oxygen vacancies in amorphous InGaZnO₄ of low density (4.75 g/cm³)", "cell": {"name": "cell 3, site 92, from a later search", "atoms_with_no_defect": "In24 Ga24 Zn24 O96", "side_Å": 13.65, "film's_density_g/cm³": 4.75}, "charge": "+1", "metals_about_the_vacant_site_in_the_perfect_film": "In3", "atoms_within_4_Å_of_the_defect_or_described_below,_by_their_numbers_in_this_cell,_xyz_in_Å": "the vacant site: 0.00 0.00 0.00; In 18: 0.64 1.91 0.20; In 23: -2.13 -0.67 -0.19; In 21: 0.74 -0.61 2.14; O 92: -1.34 -1.09 1.73; O 125: 0.54 1.98 -1.86; O 96: 0.58 1.44 2.32; O 124: -2.20 0.19 -2.05; O 93: 2.64 -1.09 1.46; Ga 32: -1.03 1.40 -2.76; O 97: -2.02 -2.78 -0.24; O 147: 0.55 -2.84 2.07; O 129: -2.52 1.50 2.09; O 130: 2.68 2.29 0.76; Ga 44: -1.19 -3.21 1.37; O 128: -0.13 3.67 1.21; Zn 71: -2.37 -0.16 3.08; In 7: 1.99 3.21 2.57", "about_this_form": ["The perfect film here is a lower form of the cell, to which the search for this defect led."], "electrons": "one more than O²⁻, OH⁻, H⁻ and H₂ need", "spin's_spread": {"r²SCAN": 0.053, "LAK": 0.052, "HSE06": 0.045}, "atom_with_the_most_spin_in_its_sphere": {"r²SCAN": "In 18", "LAK": "In 18", "HSE06": "In 18"}, "nuclei,_which_are_any_H_and_the_atoms_with_the_most_spin_or_contact_density": [{"nucleus": "¹¹⁵In of atom 18", "neighbours": "O at 2.07, 2.14, 2.17 and 2.17 Å; nearest metal In at 3.02 Å", "from_the_defect_Å": 2.03, "in_the_perfect_film": "O at 2.06, 2.07, 2.14, 2.15 and 2.23 Å; nearest metal In at 3.03 Å", "moved_from_there_Å": 0.04, "spin_in_s,_p_and_d": {"r²SCAN": "0.086 0.049 0.012", "LAK": "0.087 0.052 0.010", "HSE06": "0.100 0.048 0.014"}, "isotropic_coupling_MHz": {"r²SCAN": 2700, "LAK": 2599, "HSE06": 2874}, "principal_values_MHz": {"r²SCAN": [2646, 2649, 2804], "LAK": [2540, 2544, 2712], "HSE06": [2816, 2820, 2985]}}, {"nucleus": "¹⁷O of atom 96", "neighbours_(and_how_many_O_each_metal_has)": "In at 2.07 Å (5 O), In at 2.15 Å (6 O), In at 2.17 Å (4 O), In at 2.27 Å (6 O)", "from_the_defect_Å": 2.79, "in_the_perfect_film": "In at 2.11 Å (5 O), In at 2.14 Å (6 O), In at 2.17 Å (5 O), In at 2.23 Å (5 O)", "moved_from_there_Å": 0.07, "spin_in_s,_p_and_d": {"r²SCAN": "0.009 0.078 0.000", "LAK": "0.009 0.079 0.000", "HSE06": "0.010 0.079 0.000"}, "isotropic_coupling_MHz": {"r²SCAN": -84, "LAK": -82, "HSE06": -90}, "principal_values_MHz": {"r²SCAN": [-68, -68, -115], "LAK": [-68, -68, -111], "HSE06": [-73, -74, -123]}}, {"nucleus": "¹⁷O of atom 125", "neighbours_(and_how_many_O_each_metal_has)": "Ga at 1.88 Å (4 O), Ga at 1.90 Å (4 O), In at 2.07 Å (4 O)", "from_the_defect_Å": 2.77, "in_the_perfect_film": "Ga at 1.85 Å (4 O), Ga at 1.90 Å (4 O), In at 2.07 Å (5 O)", "moved_from_there_Å": 0.15, "spin_in_s,_p_and_d": {"r²SCAN": "0.011 0.052 0.000", "LAK": "0.011 0.058 0.000", "HSE06": "0.012 0.051 0.000"}, "isotropic_coupling_MHz": {"r²SCAN": -106, "LAK": -106, "HSE06": -110}, "principal_values_MHz": {"r²SCAN": [-95, -96, -126], "LAK": [-96, -96, -126], "HSE06": [-100, -100, -131]}}, {"nucleus": "¹¹⁵In of atom 23", "neighbours": "O at 2.06, 2.09, 2.11 and 2.12 Å; nearest metal Ga at 3.12 Å", "from_the_defect_Å": 2.24, "in_the_perfect_film": "O at 2.09, 2.12, 2.13, 2.13 and 2.22 Å; nearest metal Ga at 3.04 Å", "moved_from_there_Å": 0.24, "spin_in_s,_p_and_d": {"r²SCAN": "0.015 0.011 0.005", "LAK": "0.013 0.009 0.006", "HSE06": "0.016 0.010 0.005"}, "isotropic_coupling_MHz": {"r²SCAN": 461, "LAK": 373, "HSE06": 448}, "principal_values_MHz": {"r²SCAN": [447, 449, 488], "LAK": [358, 360, 401], "HSE06": [432, 435, 476]}}, {"nucleus": "¹¹⁵In of atom 21", "neighbours": "O at 2.07, 2.08, 2.10, 2.17 and 2.24 Å; nearest metal Ga at 2.92 Å", "from_the_defect_Å": 2.35, "in_the_perfect_film": "O at 2.13, 2.14, 2.15, 2.16, 2.24 and 2.25 Å; nearest metal Ga at 2.95 Å", "moved_from_there_Å": 0.23, "spin_in_s,_p_and_d": {"r²SCAN": "0.009 0.003 0.003", "LAK": "0.007 0.001 0.003", "HSE06": "0.011 0.004 0.003"}, "isotropic_coupling_MHz": {"r²SCAN": 287, "LAK": 213, "HSE06": 303}, "principal_values_MHz": {"r²SCAN": [278, 280, 303], "LAK": [204, 205, 230], "HSE06": [293, 295, 320]}}, {"nucleus": "¹¹⁵In of atom 7", "neighbours": "O at 2.04, 2.11, 2.15, 2.20, 2.27 and 2.56 Å; nearest metal Ga at 2.98 Å", "from_the_defect_Å": 4.57, "in_the_perfect_film": "O at 2.05, 2.10, 2.16, 2.17 and 2.20 Å; nearest metal Ga at 2.96 Å", "moved_from_there_Å": 0.08, "spin_in_s,_p_and_d": {"r²SCAN": "0.003 0.000 0.000", "LAK": "0.003 0.000 0.000", "HSE06": "0.003 0.001 0.000"}, "isotropic_coupling_MHz": {"r²SCAN": 100, "LAK": 78, "HSE06": 97}, "principal_values_MHz": {"r²SCAN": [99, 99, 102], "LAK": [77, 77, 80], "HSE06": [96, 96, 100]}}], "ESR_pattern's_standard_deviation_mT": {"whole": {"r²SCAN": 283.2, "LAK": 270.7, "HSE06": 300.6}, "without_the_nucleus_that_adds_most": {"r²SCAN": 58.4, "LAK": 46.0, "HSE06": 57.9}}, "run_times": ["r²SCAN single point with spin, and hyperfine couplings, in VASP (167 atoms): 2,346 s on 16 vCPUs (AMD EPYC).", "LAK single point with spin, and hyperfine couplings, in VASP (167 atoms): 2,945 s on 16 vCPUs (AMD EPYC).", "HSE06 single point with spin, and hyperfine couplings, in VASP (167 atoms): 3,341 s on 32 vCPUs (Intel Xeon)."]}